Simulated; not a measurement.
{"formula": "TiNi2Ir", "space_group": "P4/mmm", "property": "optical response and colour of a metal", "method": {"name": "r²SCAN", "program": "dft", "known_error": "In our tests on 21 metals, its reflectance near 633 nm missed the measured one by 4 percentage points in the median, but by 19 to 28 in copper, TiN and AuAl₂, and in an earlier test by 38 in VN."}, "notes": ["The spectrum is that of independent particles, without local fields or spin–orbit coupling. The free electrons' damping isn't calculated, but taken as 0.1 eV. The transitions between bands are smeared by 0.1 eV, and their lifetimes, which would smooth peaks and dips, are left out.", "A reflectance is a flat surface's at normal incidence, and the colour is that of its mirror reflection in daylight. They and ε are means over polarisations. The film is free-standing and has that mean ε, and the sunlight is AM1.5G. The sphere is far smaller than the wavelength, and a value for a range is a mean over photon energy.", "These are the figures of the magnetic order that is given, and can change much with that order. The plasma energy and colour can be far off if the moments are false.", "The lowest plasmon is taken as the first energy at which ε₁ rises through zero with an ε₂ under 2, or under 5 if that zero is sharp. The strongest peak of energy loss can lie far higher. Over 8 eV ε₁ often grazes zero, so the plasmon can be many eV wide, and another zero could have counted. Its energy hasn't been tested against measurement."], "caution": "The crystal's structure or ground state is in some doubt; see the notes after the results.", "structure": {"cell": {"a": 3.64, "c": 3.766}, "sites": [["Ti", "1a", 0, 0, 0], ["Ni", "2e", 0, 0.5, 0.5], ["Ir", "1c", 0.5, 0.5, 0]], "relaxed_in": "r²SCAN", "starting_structure": "a calculated one from the Alexandria database"}, "values": {"unscreened_plasma_energy_of_free_electrons_eV": 3.84, "least_unscreened_plasma_energy_over_polarisations_eV": 3.58, "polarisation_of_plasmon_and_onset": "along c", "lowest_plasmon_eV": 23.07, "interband_onset_eV": null, "reflectance_percent": {"450 nm": 68, "550 nm": 68, "633 nm": 67, "650 nm": 66}, "permittivity_at_633_nm": {"ε1": 14, "ε2": 58}, "interband_ε2": {"0.5 eV": 25, "0.75 eV": 29, "1 eV": 34, "1.25 eV": 37, "1.5 eV": 37, "2 eV": 58, "3 eV": 26, "5 eV": 7.8}, "colour_CIELAB": {"L*": 86, "a*": -1, "b*": 0, "C*": 1}, "sunlight_absorbed_by_an_opaque_piece_percent": 37, "daylight_through_a_10_nm_film_percent": 7, "width_of_hyperbolic_range_eV": 0.0, "absorption_of_a_small_sphere_in_water_um2_per_um3": {"400 to 700 nm": 6.8, "700 to 1350 nm": 2.1}, "mean_interband_ε2_from_800_to_2500_nm": 33}, "ground_state": {"method": "r²SCAN", "program": "dft", "energy_above_hull_meV_per_atom": 0, "magnetic_order": "ferromagnetic"}, "notes_on_the_results": {"notes": ["The free electrons' plasma energy is 3.84 eV (3.6 across c and 4.3 along c). The plasmon is given for light polarised along c, where the crystal conducts best. That polarisation's ε₁ first rises through zero at 0.59 eV, but with an ε₂ of 41 that is too damped to count as a plasmon. The lowest zero that is sharp, or has little loss, is the plasmon at 23.07 eV.", "Up to 8 eV, the mean ε₂ of the transitions between bands has a local peak of 58 at 2.0 eV. For light polarised along c, the ε₂ of the transitions between bands is already over 1 at 0.3 eV, the lowest energy that is looked at, so no onset is given. A clear window, in which it stays under 1 just above the plasmon, is looked for only where the plasmon lies under 5 eV.", "At 633 nm, depending on the polarisation, it reflects 68% across c and 65% along c, a contrast of 3 points.", "The absorption of a small sphere of it in water has no strong, clear peak between 0.5 and 5 eV, but rises to 62 μm² per μm³ by 5 eV. The sphere's plasmon needs ε₁ near −3.5 and a small ε₂.", "From 1.96 eV to 2.15 eV, ε₁ is negative for one polarisation and positive for another, and that is the widest of several such stretches. But to count as hyperbolic it has to be larger in size than ε₂ in both, and no such range is 0.05 eV wide. Within that stretch it comes nearest at 2.08 eV, where ε is 7.1 + 66i across c and −1.9 + 37i along c.", "The remaining notes are on the crystal's structure and ground state.", "DFT often gives a metal weak moments that the real one lacks, so this one's may not be real."]}, "run_times": {"this_property": ["r²SCAN single point with independent-particle optics (4 atoms, 4,056 k-points, 2,028-point k-mesh for the optics, 70 bands, k·p interpolation between the k-points, spin-polarised): 1.9 min on 4 vCPUs (AMD EPYC)."]}}